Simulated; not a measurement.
{"formula": "Tl2S", "space_group": "R3", "property": "the gap and the moments in a hybrid functional", "method": {"name": "a hybrid functional, starting from the crystal as relaxed in r²SCAN+rVV10", "program": "dft", "settings": {"hybrid": "r2SCANh"}, "run_in": "r²SCANh", "as_run": ["The DFT code calculated the crystal as relaxed in r²SCAN+rVV10, with no atom moved, in r²SCANh, which has 10% exact exchange at every range, with the rest of exchange and correlation from r²SCAN."], "in_general": "Bands and any moments are made self-consistent in the hybrid from the ground state's magnetic order, with atoms held and without spin–orbit coupling. The less a crystal screens, the more exact exchange it needs. In our tests against 125 nonmagnetic solids' measured gaps, HSE06 was mostly nearer where PBE0 gave under 5 eV, which averaged 0.5 too wide. PBE0 was nearer above. Beyond 6.5 eV both fell short. The DFT code gives the levels and the moments, and our own scripts find the band edges among them.", "caveats": ["Spin–orbit coupling, which is left out, may narrow this gap. In our tests on 202 insulators with thallium, pooled over methods from PBE and r²SCAN to hybrids and G₀W₀, it took 0.15 eV off the gap in the median, and up to 1.0."]}, "notes": ["The DFT code calculated the crystal as relaxed in r²SCAN+rVV10, with no atom moved, in r²SCANh, which has 10% exact exchange at every range, with the rest of exchange and correlation from r²SCAN."], "values": {"band_gap_by_r²SCANh_in_eV": 1.56}, "structure": {"cell": {"a": 12.185, "c": 18.175}, "sites": [["Tl", "9b", 0.0758, 0.8754, 0], ["Tl", "9b", 0.0918, 0.5611, 0.9788], ["Tl", "9b", 0.0926, 0.5666, 0.3093], ["Tl", "9b", 0.197, 0.4231, 0.8488], ["Tl", "9b", 0.202, 0.0775, 0.8268], ["Tl", "9b", 0.2041, 0.0809, 0.4933], ["S", "3a", 0, 0, 0.1147], ["S", "3a", 0, 0, 0.3818], ["S", "3a", 0, 0, 0.7142], ["S", "9b", 0.0021, 0.6601, 0.1021], ["S", "9b", 0.0074, 0.3413, 0.7239]], "relaxed_in": "r²SCAN+rVV10", "starting_structure": "a measured one from the Crystallography Open Database"}, "notes_on_the_results": {"notes": ["Band gap (r²SCANh): 1.56 eV, indirect, from Γ to a point near k = (0.15, 0.26, 0.78). The least direct gap is 1.70 eV, at a point near k = (0.12, 0.16, 0.35). Spin–orbit coupling, which is left out, may narrow this gap. In our tests on 202 insulators with thallium, pooled over methods from PBE and r²SCAN to hybrids and G₀W₀, it took 0.15 eV off the gap in the median, and up to 1.0. r²SCAN+rVV10's own gap is 1.16 eV, and its least direct gap is 1.29 eV. Here k is in the reciprocal axes of the conventional cell."]}, "run_times": {"this_calculation": ["r²SCANh single point with band energies (27 atoms, 3×3×3 k-mesh, bands at 4 k-points): 86 s on 32 vCPUs (AMD EPYC)."]}}